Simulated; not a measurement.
{"formula": "Sr2(SeO4)F2", "space_group": "C2/c", "property": "lattice thermal conductivity", "of": {"temperature_K": 600}, "method": {"name": "the phonons' Boltzmann equation with three-phonon, four-phonon and isotope scattering, and wave-like tunnelling between branches, on forces from r²SCAN", "program": "The DFT code, phono3py 4.13 and FourPhonon 1.3, with our own scripts for the force constants", "known_error": "In our test of r²SCAN near 300 K on 7 crystals with such strongly damped phonons, it was typically a factor of 1.4 from the measured value, and mostly too low."}, "notes": ["The crystal is taken as perfectly ordered, and any mixing of its elements on one kind of site, as in a solid solution, would usually lower the conductivity, and greatly if their masses differ widely.", "The conductivity is a mean over directions, for the perfect lattice as it is at 0 K, whether or not that survives to this temperature.", "The force constants were fitted to the forces in 78 randomly displaced supercells, with Born charges found by perturbation theory with r²SCAN.", "The strongest bonds set the cubic forces' share, which says little of a loosely held atom.", "The carriers' medians are weighted by the heat that each mode carries, and that of the free path needn't be the product of the other two. These medians follow whichever modes still carry the heat, so more scattering can raise them.", "Branches are counted from the lowest at each wavevector.", "The phonons' mesh has 462 wavevectors, and a listed mode's share of the heat is that of all its equivalent wavevectors together. The modes nearest Γ also stand for the longer waves that the mesh misses, so their shares, and those of the lowest frequencies, depend on the mesh. The four-phonon rates are sampled at random, so the lifetime and share of a mode that is scattered mostly that way can be far off.", "Tunnelling between branches is in the conductivity, and is left out of the shares of the heat and of the medians.", "An element's sites are numbered in the order in which the structure lists them.", "Wavevectors q are in the reciprocal axes of the conventional cell.", "The remaining notes are on the crystal's structure and ground state.", "The gap in r²SCAN is typically 20 to 30% too narrow, by our tests."], "caution": "Some of these results are doubtful; see the notes after them.", "structure": {"cell": {"a": 13.871, "b": 4.566, "c": 8.744, "beta": 109.37}, "sites": [["Sr", "8f", 0.1635, 0.0221, 0.0796], ["Se", "4e", 0, 0.4562, 0.25], ["O", "8f", 0.0017, 0.2407, 0.4024], ["O", "8f", 0.1041, 0.343, 0.8021], ["F", "8f", 0.2452, 0.463, 0.6229]], "relaxed_in": "r²SCAN", "starting_structure": "a guess, made by putting other elements into another crystal's structure, and relaxing or resizing it with learned potentials"}, "values": {"conductivity_W_per_m_K": 1.2, "conductivity_by_axis_W_per_m_K": {"a": 1.1, "b": 1.2, "c": 1.3}, "isotopically_pure_conductivity_W_per_m_K": 1.2, "conductivity_in_100_nm_grains_W_per_m_K": 1.2, "conductivity_by_axis_within_one_100_nm_grain_W_per_m_K": {"a": 1.1, "b": 1.1, "c": 1.3}, "frequency_below_which_heat_is_carried_in_100_nm_grains_cm-1": {"50%": 63, "90%": 345}, "percent_of_heat_by_the_lowest_three_branches_in_100_nm_grains": 56, "lattice_thermal_diffusivity_mm2_per_s": 0.46, "isochoric_heat_capacity_MJ_per_m3_K": 2.66, "heat_carriers": {"median_free_path_nm": 3.0, "median_speed_km_per_s": 2.2, "median_lifetime_ps": 1.3, "percent_of_heat_capacity_that_carries_half_the_heat": 1.7}, "frequency_below_which_heat_is_carried_cm-1": {"50%": 59, "90%": 333}, "percent_of_heat_by_frequency_cm-1": {"0 to 50": 43, "50 to 100": 28, "100 to 150": 12, "150 to 200": 4, "200 to 250": 1, "250 to 300": 1, "300 to 350": 2, "350 to 400": 2, "400 to 450": 3, "over 450": 3}, "percent_of_heat_by_branch": {"1": 21, "2": 20, "3": 19, "4": 5, "5": 3, "6": 2, "7 to 54": 31}, "modes_that_carry_the_most_heat": [{"branch": 3, "at": "q = (0, 0, 1/7)", "equivalent_wavevectors": 2, "frequency_cm-1": 29, "speed_km_per_s": 5.0, "lifetime_ps": 8.9, "percent_of_heat": 2.8}, {"branch": 3, "at": "q = (1/3, 0, 0)", "equivalent_wavevectors": 2, "frequency_cm-1": 34, "speed_km_per_s": 3.9, "lifetime_ps": 8.5, "percent_of_heat": 2.3}, {"branch": 3, "at": "q = (0, 1/11, 1/7)", "equivalent_wavevectors": 4, "frequency_cm-1": 45, "speed_km_per_s": 5.0, "lifetime_ps": 3.3, "percent_of_heat": 2.1}, {"branch": 1, "at": "q = (0, 0, 1/7)", "equivalent_wavevectors": 2, "frequency_cm-1": 13, "speed_km_per_s": 3.4, "lifetime_ps": 15, "percent_of_heat": 2.1}, {"branch": 3, "at": "q = (0, 1/11, 0)", "equivalent_wavevectors": 2, "frequency_cm-1": 32, "speed_km_per_s": 4.8, "lifetime_ps": 5.1, "percent_of_heat": 1.8}, {"branch": 1, "at": "q = (1/3, 1/11, −1/7)", "equivalent_wavevectors": 4, "frequency_cm-1": 21, "speed_km_per_s": 3.0, "lifetime_ps": 6.1, "percent_of_heat": 1.5}, {"branch": 2, "at": "q = (0, 1/11, 0)", "equivalent_wavevectors": 2, "frequency_cm-1": 21, "speed_km_per_s": 3.1, "lifetime_ps": 9.1, "percent_of_heat": 1.3}, {"branch": 3, "at": "q = (1/3, 0, −1/7)", "equivalent_wavevectors": 2, "frequency_cm-1": 42, "speed_km_per_s": 4.7, "lifetime_ps": 3.3, "percent_of_heat": 1.3}], "heat_capacity_weighted_anharmonic_linewidth_percent_of_frequency": 6.6, "cubic_forces_at_classical_thermal_displacements_percent_of_harmonic": 24, "four_phonon_percent_of_heat_carrying_phonons_scattering": 21, "tunnelling_percent_of_conductivity": 36}, "ground_state": {"method": "r²SCAN", "program": "dft", "energy_above_hull_meV_per_atom": 2, "magnetic_order": "none"}, "notes_on_the_results": {"notes": ["The conductivity would be 24% higher without four-phonon scattering, and unchanged in the relaxation-time approximation.", "Our own correction for the longest sound waves, which phono3py's mesh samples poorly, gives 7% of the conductivity.", "The grains' walls are taken to scatter every phonon. The conductivity in grains includes 0.44 W/(m K) of tunnelling, which was calculated again with the walls' scattering added to the modes' widths. The values by axis within one grain include tunnelling.", "Tunnelling isn't calculated again for the mean values without four-phonon scattering and with one isotope of each element, but is held at 0.44 W/(m K).", "By the fitted force constants, the lowest optical mode at Γ is 69 cm⁻¹, with 74% of its kinetic energy on Sr and 16% on O; and the lowest mode of the waves that double the cell, at q = (1, 0, 1/2), is 31 cm⁻¹, with 54% of its kinetic energy on Sr, 19% on Se and 17% on O (12% on O2). Under 40 cm⁻¹ the fit can be off by tens of cm⁻¹, and can hide a weak instability. A mode can be low because its atoms are heavy, so these shares needn't show which atom is held most loosely.", "At 600 K its phonons are strongly damped. Heat then also shifts their frequencies, which is left out, and can change the value by a third or more.", "A separate calculation of its harmonic spectrum, by frozen waves, found no imaginary mode at its own wavevectors."]}, "run_times": {"this_property": ["Drawing of randomly displaced supercells: 2 s on 4 vCPUs (AMD EPYC).", "r²SCAN single point, 68 runs: from 6 s (54 atoms, 2×2×2 k-mesh) to 20 s (90 atoms, 6 k-points) on 16 vCPUs, summing to 13 min.", "r²SCAN single point, 14 runs: from 16 s (54 atoms, 6 k-points) to 29 s (90 atoms, 2 k-points) on 4 vCPUs (AMD EPYC), summing to 5.0 min.", "r²SCAN DFPT permittivity and Born charges with their ground state (18 atoms, 36 k-points, further k-points of its own for the field's response): 15 s on 16 vCPUs (AMD EPYC).", "phono3py and FourPhonon, phonon Boltzmann transport with three-phonon scattering and randomly sampled four-phonon processes, after a fit of force constants to given forces (18 atoms, 462 three-phonon q-points): 6.4 min on 16 vCPUs (AMD EPYC).", "Together these used 5.5 vCPU-hours."]}}